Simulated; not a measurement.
{"series": "Rh(EtCp)(cod)* → Rh(cyclo[CH2CH2CHCHCH2CHCHCH])(EtCp)* + H* (EtCp is ethylcyclopentadienyl, C7H9) (cod is 1,5-cyclooctadiene, C8H12) on Rh(211)", "what_changes": "the layer that covers the face", "about": "These values are gathered from the members' own records, and the series may have further members that aren't given here. A pair of members is compared in the methods that have both. The methods disagree on it if two put it in opposite orders, each by more than any stated margin, and it's otherwise too close to tell if one is within that margin. Signs are counted likewise. A percentage is null where the mean size is within the margin. Agreement between methods doesn't show that they're right.", "quantities": [{"quantity": "the top above the free molecule, in eV", "methods_and_checks": ["Plane-wave PAW DFT. rev-vdW-DF2 made the structures and vibrations, from starts that learned potentials proposed, and r²SCAN+rVV10, optB88-vdW and RPBE are single points on those structures. optB88-vdW is close kin to rev-vdW-DF2, so their agreement shows little. RPBE has no dispersion, so it binds large fragments too weakly, to the slab and to each other. A star marks what is adsorbed. Energies are electronic, with no zero-point energy unless they say so. PET-MAD ran with D3 dispersion. A covered cell keeps its whole layer, and no barrier to getting through that is counted. Against 15 barriers of small molecules on Ru, Rh, Ir and NiAl, derived from measurements (three are those of functionals that match molecular beams, one of them RPBE), the mean absolute error was 0.41 eV (46% of the mean size) in rev-vdW-DF2, 0.50 (55%) in r²SCAN+rVV10, 0.35 (39%) in optB88-vdW and 0.16 (18%) in RPBE. On average rev-vdW-DF2 put the 7 from the gas 0.56 eV (77%) too low, the 5 splittings on the surface 0.29 eV (31%) too low and the 3 recombinations 0.28 eV (22%) too high. In rev-vdW-DF2, 29 differences between them of over 0.2 eV (0.87 on average) were 58% off, and 86% had the right sign. So rev-vdW-DF2 missed our pass mark (0.2 eV and 25%, with differences under 50% off and 85% right in sign). RPBE met it. Trends between faces are barely tested. No measured case had a halogen, a precursor or a large ligand, or was on Mo or a silicide. That check is of clean faces. Among spectators only two values were checked, water's binding among O on Ru and CO's barrier to burning among O on Rh (with 0.44 of a layer, against the measured 0.5), and the mean absolute error was 0.18 eV (20% of the mean size) in rev-vdW-DF2, 0.33 (37%) in r²SCAN+rVV10, 0.18 (21%) in optB88-vdW and 0.27 (30%) in RPBE. These are too few for a pass."], "members": [{"member": "none", "rev-vdW-DF2": -2.75, "r²SCAN+rVV10": -3.36, "optB88-vdW": -2.62, "RPBE": 0.81}, {"member": "(EtCp)*, 2 in the cell, or 1.1 a nm² (EtCp is ethylcyclopentadienyl, C7H9)", "note": "Its own record lists doubts.", "rev-vdW-DF2": -1.84, "r²SCAN+rVV10": -2.43, "optB88-vdW": -1.76, "RPBE": 2.26}, {"member": "CO*, 13 in the cell, or 7.3 a nm²", "note": "Its own record lists doubts.", "rev-vdW-DF2": -1.01, "r²SCAN+rVV10": -1.63, "optB88-vdW": -0.94, "RPBE": 3.83}, {"member": "NH*, 14 in the cell, or 7.9 a nm²", "note": "Its own record lists doubts.", "rev-vdW-DF2": 0.06, "r²SCAN+rVV10": -0.3, "optB88-vdW": -0.07, "RPBE": 2.06}, {"member": "O*, 14 in the cell, or 7.9 a nm²", "note": "Its own record lists doubts. ", "rev-vdW-DF2": -0.39, "r²SCAN+rVV10": -1.06, "optB88-vdW": -0.52, "RPBE": 2.83}, {"member": "H*, 20 in the cell, or 11.2 a nm²", "note": "Its own record lists doubts.", "rev-vdW-DF2": -1.36, "r²SCAN+rVV10": -2.07, "optB88-vdW": -1.09, "RPBE": 2.47}], "agreement": {"margin": 0.05, "all methods but RPBE": {"on_each_member's_sign": {"agree": 5, "disagree": 1}, "on_each_pair's_order": {"agree": 15, "disagree": 0}}, "all methods": {"on_each_member's_sign": {"agree": 0, "disagree": 6}, "on_each_pair's_order": {"agree": 10, "disagree": 5}}, "r²SCAN+rVV10 against rev-vdW-DF2": {"on_each_member's_sign": {"agree": 5, "disagree": 1}, "on_each_pair's_order": {"agree": 15, "disagree": 0}, "mean_difference": -0.593, "mean_absolute_difference_as_percent_of_the_mean_size": 48.0, "mean_absolute_difference_in_changes_between_members_as_percent_of_their_mean_size": 10.7}, "optB88-vdW against rev-vdW-DF2": {"on_each_member's_sign": {"agree": 5, "disagree": 1}, "on_each_pair's_order": {"agree": 15, "disagree": 0}, "mean_difference": 0.0483, "mean_absolute_difference_as_percent_of_the_mean_size": 10.9, "mean_absolute_difference_in_changes_between_members_as_percent_of_their_mean_size": 14.9}, "RPBE against rev-vdW-DF2": {"on_each_member's_sign": {"agree": 1, "disagree": 5}, "on_each_pair's_order": {"agree": 10, "disagree": 5}, "mean_difference": 3.59, "mean_absolute_difference_as_percent_of_the_mean_size": 290.8, "mean_absolute_difference_in_changes_between_members_as_percent_of_their_mean_size": 91.3}}}]}